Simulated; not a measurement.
{"formula": "Y2W3O12", "space_group": "Pbcn", "property": "Seebeck coefficient against doping and temperature", "of": {"carriers": "holes"}, "method": {"name": "Boltzmann equation at a constant relaxation time, on HSE06's bands without spin–orbit coupling, as our own script fitted them to its levels and r²SCAN's", "program": "The DFT code and BoltzTraP2 26.3.1", "known_error": "In our only tests with gaps over 1 eV in r²SCAN, on three oxides and TiCoSb, whose gaps reach 2.2 eV, it fell short of all 14 measured coefficients, typically by a third. Those tests were with spin–orbit coupling. Our checks add no k-points between the lines that a note describes, so a value can occasionally be off by several times what they show, above all where many bands cross near an edge, as in a supercell."}, "notes": ["Each mass is that of one parabolic band with as many holes and the same conductivity or Seebeck coefficient.", "The values without an axis are for grains of all orientations side by side.", "While one sign of carrier conducts, the coefficient depends on how the relaxation time changes with energy, and not on its length. The second set of values has scattering in proportion to the density of states, which in doped crystals missed measurements by more, nearly always falling short, and sometimes had the wrong sign.", "The highest power factor is sought among the dopings of 10¹⁷ to 10²¹ per cm³ that give the coefficient the carriers' own sign, and leave the Fermi level within 0.5 eV of the gap.", "Doping only moves the Fermi level in the static crystal's bands, which is crude at 10²¹ per cm³. Phonon drag and polarons are left out, and whether the crystal can be so doped or so heated isn't calculated.", "The remaining notes are on the crystal's structure and ground state.", "A real form can lie above another if it is made at high pressure or temperature. DFT can also misrank two forms, as r²SCAN puts rutile above anatase, and hcp Co above bcc.", "In a wide-gap oxide of Ti, V, Nb, Ta, Mo or W, the gap in r²SCAN is typically 0 to 15% below the measured edge of absorption, by our tests."], "caution": "Some of these results are doubtful; see the notes after them.", "structure": {"cell": {"a": 14.05, "b": 10.05, "c": 10.158}, "sites": [["Y", "8d", 0.1179, 0.2508, 0.032], ["W", "4c", 0, 0.5256, 0.25], ["W", "8d", 0.143, 0.1085, 0.3844], ["O", "8d", 0.0329, 0.1802, 0.431], ["O", "8d", 0.0616, 0.3727, 0.8646], ["O", "8d", 0.0831, 0.4232, 0.1662], ["O", "8d", 0.139, 0.0658, 0.9121], ["O", "8d", 0.1627, 0.1394, 0.2145], ["O", "8d", 0.236, 0.18, 0.4794]], "relaxed_in": "r²SCAN", "starting_structure": "a calculated one from the Materials Project"}, "values": {"net_doping_per_cm3": [1e+18, 1e+19, 1e+20, 1e+21], "seebeck_coefficient_microvolt_per_K": {"300 K": [739, 541, 343, 152], "600 K": [814, 616, 418, 222], "900 K": [853, 655, 456, 259]}, "seebeck_coefficient_with_scattering_by_density_of_states_microvolt_per_K": {"300 K": [686, 487, 290, 107], "600 K": [782, 584, 386, 194], "900 K": [832, 634, 436, 240]}, "seebeck_coefficient_by_axis_microvolt_per_K": {"a": {"300 K": [null, null, null, null], "600 K": [null, null, null, null], "900 K": [null, null, null, null]}, "b": {"300 K": [725, 526, 329, 143], "600 K": [809, 610, 412, 218], "900 K": [847, 648, 450, 253]}, "c": {"300 K": [742, 544, 346, 151], "600 K": [807, 608, 410, 213], "900 K": [842, 643, 445, 246]}}, "conductivity_over_relaxation_time_1e18_per_ohm_m_s": {"300 K": [0.0025, 0.025, 0.25, null], "600 K": [null, null, null, null], "900 K": [null, null, null, null]}, "conductivity_over_relaxation_time_by_axis_1e18_per_ohm_m_s": {"a": {"300 K": [null, null, null, null], "600 K": [null, null, null, null], "900 K": [null, null, null, null]}, "b": {"300 K": [0.0028, 0.028, 0.27, 2.0], "600 K": [0.0014, 0.014, 0.14, 1.3], "900 K": [0.00099, 0.0099, 0.098, 0.92]}, "c": {"300 K": [0.0031, 0.031, 0.3, 2.5], "600 K": [0.0017, 0.017, 0.16, 1.5], "900 K": [0.0011, 0.011, 0.11, 1.1]}}, "fermi_level_below_the_valence_band_top_eV": {"300 K": [-0.17, -0.11, -0.05, 0.01], "600 K": [-0.4, -0.28, -0.17, -0.04], "900 K": [-0.65, -0.47, -0.29, -0.11]}, "conductivity_mass_in_electron_masses": {"300 K": [11, 11, 11, null], "600 K": [null, null, null, null], "900 K": [null, null, null, null]}, "seebeck_mass_in_electron_masses": {"300 K": [6.7, 6.7, 6.7, 6.2], "600 K": [6.0, 6.0, 6.0, 5.8], "900 K": [5.4, 5.4, 5.4, 5.3]}, "highest_power_factor_over_relaxation_time_1e10_W_per_m_K2_s": {"300 K": null, "600 K": null, "900 K": null}, "doping_at_that_power_factor_per_cm3": {"300 K": null, "600 K": null, "900 K": null}, "seebeck_coefficient_at_that_power_factor_microvolt_per_K": {"300 K": null, "600 K": null, "900 K": null}, "gap_of_these_bands_eV": 6.18}, "ground_state": {"method": "r²SCAN", "program": "dft", "energy_above_hull_meV_per_atom": 17, "magnetic_order": "none"}, "notes_on_the_results": {"notes": ["The holes are so heavy that they may hop rather than move in bands, which the calculation assumes.", "The bands are r²SCAN's, corrected by a fit to HSE06's own levels at 32 k-points. Near the edges the fit misses a point that is left out of it by about 1 meV, on average.", "The bands have a gap of 6.18 eV, against a gap of 5.09 eV in r²SCAN.", "These bands leave out spin–orbit coupling, which in so large a cell could need more than the 108 GiB of memory that we gave a run. It would change the coefficient wherever it splits or moves a band's edge. In the DFT code's r²SCAN, the bands have a gap of 5.07 eV with it, and a gap of 5.09 eV without.", "The sums count the calculated bands' states within 1.2 eV of the band edges, with BoltzTraP2's limit on the Fermi function's argument (fd._FD_XMAX) set to 60. For the second set, our script finds the mean squared velocity at each energy in bins of 0.005 meV, on up to eight randomly shifted k-meshes.", "BoltzTraP2 interpolated the bands from 84 k-points that symmetry leaves distinct, and misses further points near the edges by about 5 meV. The crystal's lattice planes lie up to 14.1 Å apart, so each k-point near a band edge was put on a line of 12 across the zone, at right angles to those planes. As a check, the sums were repeated with lines of half as many, and with a Fourier series that is smoother from one line to the next, each time with other random shifts. That changes the given tables of Seebeck coefficients and conductivities by 5% or less, with a coefficient's size taken as at least 86 μV/K and at most 500. Any that it changes by over 5%, or doesn't give, is null, as is an axis's coefficient wherever its conductivity is. So is any mass or power factor that rests on one, or itself changes by over 10%, or whose best doping isn't settled.", "The remaining notes are on the crystal's structure and ground state.", "The crystal lies 17 meV per atom above another structure of this formula, one built by analogy in space group C2/c."]}, "run_times": {"this_property": ["r²SCAN single point with band energies, 3 runs (68 atoms, 8 k-points): from 24 s (bands at 12 k-points) to 60 s (bands at 51 k-points) on 16 vCPUs, summing to 1.9 min.", "Gaussian-process model of a hybrid's correction to the bands, 3 runs: 2 s each on 4 vCPUs (AMD EPYC), summing to 6 s.", "HSE06 single point with band energies, 5 runs (68 atoms, 4 k-points, light settings): from 66 s (bands at 5 k-points) to 1.9 min (bands at 6 k-points) on 32 vCPUs (Intel Xeon), summing to 7.1 min.", "r²SCAN single point with band energies, 2 runs (68 atoms, 8 k-points): 42 s (bands at 30 k-points) and 3.2 min (bands at 29 k-points) on 16 vCPUs (Intel Xeon).", "BoltzTraP2, band interpolation and Boltzmann transport, 3 runs (68 atoms, 86 bands): from 56 s (84 irreducible k-points) to 57 s (48 irreducible k-points) on 4 vCPUs (AMD EPYC), summing to 2.8 min.", "Together these used 5.5 vCPU-hours."]}}